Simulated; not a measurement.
{"formula": "FePd4Ag2", "space_group": "R-3m", "property": "orbital make-up of the electronic states", "method": {"name": "r²SCAN, with Löwdin's projections of the states", "program": "our DFT code", "known_error": "In our tests on 61 crystals, our DFT code and VASP agreed within 0.05 eV on a centre and 1 point on a share nine times in ten, but another choice of orbitals often changes a share by 10 to 60% of itself, and typically moves a centre by 0.1 eV, or by 0.3 for an early metal's d and 0.7 for a metal's p."}, "notes": ["Our DFT code projects the states on free atoms' orbitals, made orthogonal by Löwdin's method, and our own script averages over energy, so counts and shares are approximate.", "A shell's centre is the mean energy of the middle 80% of its filled states, over all its element's atoms, and its marks are the means around their 10% and 90% points. Its count includes its share of the bonds, so a formally empty shell has one too.", "Energies are from the Fermi level, and states are counted down to −12 eV. A shell may have gaps between its marks, so its centre is a mean and needn't be a level. Weight in a distant band can pull a mark far out, and the centre too.", "Densities of states are of both spins, and are converged to about 5%, except beside narrow peaks and in dips. Those at the Fermi level are averaged over about 0.1 eV, so beside a steep edge they take in its tail.", "The rest of the states lies in shells that aren't named, such as most elements' outer s, or in no orbital, as between the atoms. Most metals' empty p shells aren't projected on, so their neighbours' counts and shares take in part of that weight.", "The remaining notes are on the crystal's structure and ground state.", "r²SCAN puts the magnetic metals Cr, Fe and Co too low in energy beside many of their compounds, so one that has been made can seem unstable, most of all where that element is among its competing phases.", "r²SCAN can give a metal moments that are too large, or that the real one lacks, and can choose the wrong order."], "caution": "The crystal's structure or ground state is in some doubt; see the notes after the results.", "structure": {"cell": {"a": 2.791, "c": 47.351}, "sites": [["Fe", "3a", 0, 0, 0], ["Pd", "6c", 0, 0, 0.1426], ["Pd", "6c", 0, 0, 0.29], ["Ag", "6c", 0, 0, 0.427]], "relaxed_in": "r²SCAN", "starting_structure": "a calculated one from the Alexandria database"}, "values": {"filled_shells": {"Fe 3d": {"electrons_per_atom": 6.5, "centre_eV": -3.49, "lower_mark_eV": -5.3, "upper_mark_eV": -0.9}, "Pd 4d": {"electrons_per_atom": 9.4, "centre_eV": -2.58, "lower_mark_eV": -4.7, "upper_mark_eV": -0.7}, "Ag 4d": {"electrons_per_atom": 9.9, "centre_eV": -4.54, "lower_mark_eV": -5.9, "upper_mark_eV": -2.6}}, "states_at_the_fermi_level_per_eV_per_atom": 0.61, "mean_states_per_eV_per_atom_in_ranges_from_the_fermi_level": {"−1.5 to 0 eV": 1.1, "−0.3 to 0 eV": 0.87, "0 to 0.3 eV": 0.54, "0 to 1.5 eV": 0.51}, "shares_at_the_fermi_level_percent": {"Pd 4d": 59, "Fe 3d": 20, "Ag 4d": 2, "the rest": 19}, "states_at_the_fermi_level_per_eV_per_atom_of_its_element": {"Fe 3d": 0.87, "Pd 4d": 0.63, "Ag 4d": 0.043}}, "ground_state": {"method": "r²SCAN", "program": "our DFT code", "energy_above_hull_meV_per_atom": 63, "magnetic_order": "antiferromagnetic", "kind_of_order_is_decided_in_this_method": false}, "notes_on_the_results": {"notes": ["Within 1.5 eV of the Fermi level the density of states, per eV and atom and averaged over about 0.1 eV, is highest (1.37) at the lower end of that range. Within 1.5 eV of the Fermi level it is lowest (0.39) at +1.45 eV.", "The remaining notes are on the crystal's structure and ground state.", "The magnetic order is undecided, since the lowest states are too close to rank with confidence."]}, "run_times": {"this_property": ["Our DFT code, r²SCAN single point with density of states (14 atoms, 15×15×15 k-mesh, 27×27×27 k-mesh for the density of states, spin-polarised): 6.0 min on 16 vCPUs (AMD EPYC)."]}}